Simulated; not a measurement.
{"material": "amorphous Si₀.₇B₀.₃O₁.₃₅N₀.₃₄ on GaAs", "family": "amorphous insulators on silicon, germanium and other cubic channels", "design": {"channel": "GaAs", "host": "Si", "guest": "B", "share": 0.3, "nitrogen": 0.2}, "what": "one cell of amorphous Si₀.₇B₀.₃O₁.₃₅N₀.₃₄", "formula": "B14N16O63Si33", "method": "Quenched from the melt with the learned potential PET-MAD, which also gave the vibrations, and relaxed with its cell in r²SCAN (our DFT code). The gap with vibrations is from one snapshot, so its difference from the gap at rest is noisy. A gap is at Γ. It passes over one filled level for every 20 anions, and up to as many empty ones that are spread over fewer than ten atoms. The optical permittivity is from r²SCAN in VASP.", "check_against_measurements": {"summary": "This method failed its check, against internal photoemission from one group on 12 channels and photoemission from seven groups on silicon. Between channels, a change in the insulator's conduction edge over the channel's valence edge was 0.68 eV off (root mean square), where 0.5 was allowed and predicting no change gives 0.70. A change of insulator was 0.69 eV off for electrons, against 0.64, and 0.87 for holes, against 0.92. Without silica, both were about twice as far off as predicting no change. Against internal photoemission, the conduction edges of insulators other than silica lay 0.5 eV too low on silicon, on average, and 0.5 eV too high on germanium. Barriers for holes were 0.7 eV too high on average, and Al₂O₃'s and HfO₂'s on silicon 0.9 to 2.3 eV too high. Nine of the alloy channels weren't compared, SiGe among them. The channel's gap, which the barrier for electrons subtracts, is unchecked, as are the density, the permittivity and the bonds.", "properties": {}}, "caveats": ["By our own rule, a cell is partly crystallised if its cations' strongest Bragg peak is over half a perfect crystal's. Glassy ones have 0.15 to 0.4 of it, and some lie between.", "The hybrid's gaps of these glasses can miss those of real films by about 2 eV either way. Silica's is 9.9 eV against a measured 8.9 (Afanas'ev and Stesmans, 2000)."], "quench_ps": 13.8, "partly_crystallised": false, "density_g_cm3": 2.225, "optical_permittivity_zz": 2.393, "gap_ev": {"r2scan": 4.121, "hse06": 5.076, "dielectric_dependent_pbe0": 7.419, "dielectric_dependent_pbe0_with_vibrations": 7.796}, "cations": {"B": {"anions_around": 2.929, "median_bond_angstrom": 1.378}, "Si": {"anions_around": 3.939, "median_bond_angstrom": 1.632}}, "largest_force_left_ev_angstrom": 0.069, "structure_from_learned_potential": {"lattice_angstrom": [[12.0, 0.0, 0.0], [0.0, 12.0, 0.0], [0.0, 0.0, 12.0]], "sites_fractional": [["B", 0.0166, 0.4139, 0.6978], ["Si", 0.7763, 0.5585, 0.3614], ["O", 0.4684, 0.4371, 0.9384], ["O", 0.2543, 0.1721, 0.6947], ["Si", 0.7921, 0.6425, 0.8821], ["B", 0.0173, 0.9058, 0.3152], ["O", 0.7756, 0.8687, 0.4289], ["Si", 0.569, 0.0834, 0.0978], ["Si", 0.359, 0.6623, 0.5323], ["O", 0.5707, 0.8133, 0.4729], ["O", 0.381, 0.6575, 0.6704], ["N", 0.2039, 0.5431, 0.7671], ["Si", 0.301, 0.8975, 0.2543], ["O", 0.0333, 0.973, 0.2219], ["B", 0.4735, 0.4462, 0.0514], ["N", 0.0933, 0.9042, 0.6206], ["B", 0.5611, 0.0626, 0.7541], ["O", 0.2652, 0.2228, 0.1032], ["Si", 0.3921, 0.2451, 0.1378], ["O", 0.6286, 0.8377, 0.2595], ["O", 0.1214, 0.5116, 0.9763], ["O", 0.5002, 0.6726, 0.9055], ["Si", 0.6479, 0.8821, 0.3892], ["O", 0.0878, 0.5942, 0.3212], ["N", 0.9327, 0.7923, 0.5338], ["O", 0.4053, 0.8154, 0.2436], ["N", 0.6522, 0.1429, 0.1952], ["Si", 0.3738, 0.9293, 0.7971], ["Si", 0.1976, 0.8087, 0.6304], ["O", 0.0973, 0.0336, 0.779], ["O", 0.0267, 0.5266, 0.6691], ["Si", 0.9743, 0.3148, 0.1267], ["O", 0.2935, 0.8614, 0.7141], ["O", 0.8404, 0.1868, 0.6898], ["O", 0.9883, 0.1359, 0.5781], ["B", 0.1147, 0.5928, 0.701], ["Si", 0.1029, 0.9293, 0.1141], ["O", 0.1608, 0.0334, 0.0525], ["O", 0.1753, 0.1917, 0.9035], ["Si", 0.2971, 0.4134, 0.4683], ["O", 0.7233, 0.483, 0.2535], ["N", 0.2921, 0.998, 0.3362], ["Si", 0.7643, 0.181, 0.8], ["Si", 0.784, 0.0188, 0.9852], ["Si", 0.2059, 0.108, 0.8027], ["O", 0.0649, 0.3776, 0.7978], ["O", 0.8445, 0.2768, 0.4497], ["Si", 0.5206, 0.8515, 0.1801], ["O", 0.8633, 0.2627, 0.1826], ["B", 0.0114, 0.875, 0.5276], ["O", 0.4966, 0.981, 0.1483], ["Si", 0.9434, 0.8365, 0.9226], ["O", 0.0346, 0.8574, 0.0216], ["O", 0.712, 0.6397, 0.9977], ["N", 0.1828, 0.1081, 0.481], ["N", 0.9323, 0.4087, 0.0253], ["O", 0.7521, 0.8042, 0.619], ["O", 0.3064, 0.0314, 0.85], ["Si", 0.5776, 0.6772, 0.486], ["O", 0.6048, 0.01, 0.3875], ["B", 0.0565, 0.9376, 0.733], ["O", 0.5826, 0.2232, 0.4025], ["O", 0.8694, 0.6289, 0.2979], ["O", 0.4242, 0.3768, 0.1232], ["Si", 0.3253, 0.539, 0.6981], ["B", 0.3833, 0.4192, 0.865], ["O", 0.7157, 0.4025, 0.0393], ["Si", 0.1642, 0.166, 0.0353], ["B", 0.9305, 0.219, 0.631], ["O", 0.8262, 0.894, 0.9601], ["O", 0.4122, 0.2202, 0.2674], ["O", 0.8421, 0.0602, 0.1006], ["O", 0.2942, 0.5242, 0.5557], ["N", 0.532, 0.7775, 0.0604], ["O", 0.649, 0.0313, 0.0007], ["O", 0.8274, 0.4854, 0.4619], ["N", 0.6356, 0.137, 0.7703], ["O", 0.4754, 0.1733, 0.0578], ["N", 0.0577, 0.4153, 0.1891], ["O", 0.28, 0.3873, 0.9003], ["O", 0.0476, 0.2139, 0.0796], ["O", 0.419, 0.3665, 0.4367], ["O", 0.4171, 0.8576, 0.9023], ["Si", 0.6719, 0.4815, 0.1338], ["N", 0.7959, 0.1205, 0.3364], ["Si", 0.2604, 0.1935, 0.5615], ["Si", 0.4476, 0.2383, 0.398], ["Si", 0.8173, 0.4017, 0.9435], ["O", 0.2289, 0.4365, 0.3552], ["O", 0.908, 0.7055, 0.9103], ["O", 0.9895, 0.1669, 0.3694], ["Si", 0.5778, 0.6507, 0.017], ["Si", 0.0469, 0.0857, 0.4635], ["O", 0.1285, 0.6983, 0.6693], ["O", 0.7813, 0.2992, 0.867], ["O", 0.2098, 0.8576, 0.1641], ["O", 0.9878, 0.875, 0.8008], ["O", 0.6775, 0.6345, 0.403], ["O", 0.7239, 0.6936, 0.7807], ["O", 0.4856, 0.9852, 0.7371], ["O", 0.0241, 0.4055, 0.4146], ["O", 0.2353, 0.3265, 0.5508], ["B", 0.8785, 0.1885, 0.3874], ["Si", 0.163, 0.4484, 0.8635], ["O", 0.6256, 0.6525, 0.6134], ["N", 0.3704, 0.15, 0.4771], ["Si", 0.0296, 0.5041, 0.0755], ["N", 0.0221, 0.9483, 0.427], ["B", 0.4759, 0.7774, 0.9518], ["O", 0.0088, 0.7937, 0.2874], ["Si", 0.7964, 0.1443, 0.1951], ["B", 0.7019, 0.7165, 0.6685], ["Si", 0.9153, 0.3851, 0.4901], ["B", 0.2837, 0.0754, 0.421], ["N", 0.5479, 0.5349, 0.0981], ["N", 0.4562, 0.6276, 0.4475], ["O", 0.4039, 0.4461, 0.755], ["O", 0.0008, 0.6271, 0.1258], ["O", 0.8261, 0.0934, 0.8833], ["B", 0.8205, 0.8205, 0.5257], ["N", 0.9567, 0.3426, 0.6221], ["Si", 0.1001, 0.4594, 0.3185], ["O", 0.8167, 0.5111, 0.8648], ["Si", 0.9922, 0.6657, 0.2586], ["Si", 0.6525, 0.126, 0.3401], ["O", 0.2663, 0.7621, 0.52]]}, "structure_after_r2scan": {"lattice_angstrom": [[12.118, -0.161, -0.125], [-0.161, 12.228, -0.33], [-0.125, -0.33, 11.646]], "sites_fractional": [["B", 0.0169, 0.4196, 0.7064], ["Si", 0.7787, 0.5652, 0.3728], ["O", 0.473, 0.4244, 0.9365], ["O", 0.2626, 0.1652, 0.6994], ["Si", 0.7917, 0.6403, 0.8826], ["B", 0.0162, 0.9061, 0.3176], ["O", 0.7687, 0.8765, 0.4393], ["Si", 0.5643, 0.0775, 0.0902], ["Si", 0.3565, 0.6567, 0.5291], ["O", 0.5646, 0.8145, 0.4698], ["O", 0.3818, 0.6612, 0.6717], ["N", 0.2078, 0.5526, 0.7776], ["Si", 0.2999, 0.8943, 0.2451], ["O", 0.0339, 0.9701, 0.2245], ["B", 0.4823, 0.4388, 0.053], ["N", 0.0997, 0.8977, 0.6148], ["B", 0.5622, 0.0578, 0.7406], ["O", 0.2688, 0.2312, 0.1123], ["Si", 0.3995, 0.2415, 0.1377], ["O", 0.625, 0.8417, 0.2582], ["O", 0.1234, 0.5144, 0.9896], ["O", 0.4989, 0.6595, 0.8953], ["Si", 0.6442, 0.8869, 0.3941], ["O", 0.0946, 0.5973, 0.3277], ["N", 0.9242, 0.7975, 0.5452], ["O", 0.4021, 0.8147, 0.2325], ["N", 0.6486, 0.1387, 0.1939], ["Si", 0.3815, 0.9238, 0.7927], ["Si", 0.1966, 0.8026, 0.6237], ["O", 0.1119, 0.0209, 0.7868], ["O", 0.0268, 0.5304, 0.6823], ["Si", 0.9712, 0.3119, 0.1239], ["O", 0.2963, 0.8594, 0.7061], ["O", 0.8378, 0.1861, 0.6777], ["O", 0.0008, 0.1497, 0.5864], ["B", 0.1175, 0.5971, 0.7105], ["Si", 0.1021, 0.9341, 0.1115], ["O", 0.1617, 0.04, 0.0613], ["O", 0.1884, 0.1869, 0.9078], ["Si", 0.296, 0.4058, 0.4728], ["O", 0.7329, 0.4895, 0.254], ["N", 0.2946, 0.9955, 0.3316], ["Si", 0.7601, 0.1813, 0.7876], ["Si", 0.7759, 0.0193, 0.9717], ["Si", 0.2196, 0.0991, 0.8068], ["O", 0.072, 0.3825, 0.8017], ["O", 0.8479, 0.286, 0.4428], ["Si", 0.5187, 0.8514, 0.1746], ["O", 0.8613, 0.2574, 0.1763], ["B", 0.0038, 0.8742, 0.5278], ["O", 0.4954, 0.9753, 0.1391], ["Si", 0.9361, 0.8417, 0.9105], ["O", 0.0265, 0.8689, 0.0135], ["O", 0.7113, 0.6385, 0.9995], ["N", 0.1829, 0.1076, 0.4775], ["N", 0.9331, 0.4015, 0.0205], ["O", 0.7434, 0.8046, 0.6261], ["O", 0.3213, 0.0272, 0.8526], ["Si", 0.5714, 0.681, 0.4805], ["O", 0.6052, 0.0133, 0.3931], ["B", 0.0634, 0.9305, 0.7302], ["O", 0.5847, 0.2223, 0.4122], ["O", 0.8778, 0.6337, 0.3214], ["O", 0.445, 0.3681, 0.128], ["Si", 0.3258, 0.547, 0.7041], ["B", 0.3836, 0.4209, 0.8643], ["O", 0.7181, 0.408, 0.0357], ["Si", 0.1673, 0.1689, 0.0416], ["B", 0.9314, 0.2263, 0.6328], ["O", 0.8182, 0.8984, 0.9378], ["O", 0.4216, 0.2124, 0.2678], ["O", 0.834, 0.0559, 0.0953], ["O", 0.2938, 0.5215, 0.5577], ["N", 0.5343, 0.7725, 0.0532], ["O", 0.642, 0.0288, 0.9867], ["O", 0.8217, 0.4904, 0.4741], ["N", 0.632, 0.1383, 0.7506], ["O", 0.4707, 0.1626, 0.0512], ["N", 0.0499, 0.4157, 0.1957], ["O", 0.2816, 0.3967, 0.9048], ["O", 0.0501, 0.2165, 0.078], ["O", 0.417, 0.3626, 0.4409], ["O", 0.4255, 0.8459, 0.8897], ["Si", 0.6761, 0.4894, 0.1325], ["N", 0.7943, 0.1226, 0.3373], ["Si", 0.2627, 0.1923, 0.5653], ["Si", 0.451, 0.2358, 0.4038], ["Si", 0.8166, 0.4026, 0.9381], ["O", 0.2232, 0.4289, 0.3602], ["O", 0.9046, 0.711, 0.9084], ["O", 0.9889, 0.1677, 0.3725], ["Si", 0.5767, 0.6455, 0.0122], ["Si", 0.0458, 0.0883, 0.4658], ["O", 0.1316, 0.6976, 0.6737], ["O", 0.7754, 0.3011, 0.856], ["O", 0.207, 0.8583, 0.1484], ["O", 0.9845, 0.8756, 0.7898], ["O", 0.6769, 0.6389, 0.4038], ["O", 0.7205, 0.6851, 0.781], ["O", 0.4904, 0.9757, 0.7292], ["O", 0.0212, 0.4234, 0.4289], ["O", 0.2394, 0.323, 0.5597], ["B", 0.8801, 0.192, 0.3875], ["Si", 0.1681, 0.4573, 0.8712], ["O", 0.6129, 0.657, 0.6124], ["N", 0.3703, 0.1517, 0.4789], ["Si", 0.0257, 0.5001, 0.0815], ["N", 0.0098, 0.9527, 0.4316], ["B", 0.4792, 0.767, 0.9404], ["O", 0.018, 0.7939, 0.2892], ["Si", 0.7915, 0.1423, 0.193], ["B", 0.6946, 0.7169, 0.6707], ["Si", 0.9111, 0.3951, 0.4977], ["B", 0.2833, 0.0748, 0.4183], ["N", 0.5516, 0.5356, 0.0969], ["N", 0.4508, 0.626, 0.4397], ["O", 0.3997, 0.4524, 0.754], ["O", 0.9911, 0.6201, 0.1336], ["O", 0.8167, 0.0992, 0.8759], ["B", 0.8153, 0.8242, 0.5339], ["N", 0.9506, 0.3494, 0.6301], ["Si", 0.0977, 0.464, 0.328], ["O", 0.8208, 0.5121, 0.8662], ["Si", 0.9958, 0.6659, 0.2707], ["Si", 0.6521, 0.1259, 0.3439], ["O", 0.2602, 0.7461, 0.5122]]}, "run_times": ["r²SCAN and HSE06 on the channel's crystal in our DFT code (8 atoms): 46 s on 16 vCPUs (Intel Xeon).", "melt, quench and vibrations of the glass with PET-MAD, 6 runs (126 atoms): 1,902 to 2,313 s each on 4 vCPUs (AMD EPYC, Intel Xeon).", "r²SCAN relaxation of the glass in our DFT code, with no result: 1,329 s on 16 vCPUs (Intel Xeon).", "r²SCAN relaxation of the glass in our DFT code, 5 runs (126 atoms): 247 to 482 s each on 16 vCPUs (Intel Xeon).", "levels of the glass in our DFT code, once with HSE06 and twice with dielectric-dependent PBE0, 5 runs (126 atoms): 265 to 367 s each on 16 vCPUs (AMD EPYC, Intel Xeon).", "melt and quench of the insulator on the channel with PET-MAD, 10 runs (260 atoms): 509 to 1,192 s each on 16 vCPUs (AMD EPYC, Intel Xeon).", "r²SCAN relaxation of the stack in our DFT code, 10 runs (260 atoms): 270 to 664 s each on 16 vCPUs (Intel Xeon)."]}